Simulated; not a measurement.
{"formula": "PbPtTiO6", "space_group": "P-31c", "property": "spin–orbit splittings at the band edges", "method": {"name": "r²SCAN with spin–orbit coupling", "program": "dft", "known_error": "In our tests on 11 semiconductors with no atom heavier than tellurium, r²SCAN's split-off energies were typically 5% under the measured ones (in Carrier and Wei, arXiv:cond-mat/0403409), while its gaps are usually too narrow, and its spin splittings have had only one test against measurement (Sakano et al., arXiv:1205.3005)."}, "notes": ["The bands, and so the gap, were made self-consistent with spin–orbit coupling, with no atom moved.", "The crystal has an inversion, which with time reversal keeps every level twofold, so no band's spins are split.", "Coordinates of k are in the reciprocal axes of the conventional cell."], "caution": "The crystal's structure or ground state is in some doubt; see the notes after the results.", "values": {"r²SCAN_gap_without_the_coupling_eV": 0.65, "r²SCAN_gap_with_the_coupling_eV": 0.66, "valence_top_at": "near k = (0.67, −0.33, 0.42)", "conduction_bottom_at": "near k = (0.67, −0.33, 0.29)", "valence_spin_splitting_meV": 0, "valence_spin_splitting_coefficient_α_eV_Å": 0, "conduction_spin_splitting_meV": 0, "conduction_spin_splitting_coefficient_α_eV_Å": 0}, "structure": {"cell": {"a": 5.106, "c": 9.405}, "sites": [["Pb", "2b", 0, 0, 0], ["Pt", "2c", "1/3", "2/3", 0.25], ["Ti", "2d", "2/3", "1/3", 0.25], ["O", "12i", 0.0072, 0.3581, 0.6339]], "relaxed_in": "r²SCAN", "starting_structure": "a calculated one from the Alexandria database"}, "ground_state": {"method": "r²SCAN", "program": "dft", "energy_above_hull_meV_per_atom": 66, "magnetic_order": "none"}, "notes_on_the_results": {"notes": ["Without the coupling, neither edge is a threefold level that lies clear of the other bands, so no split-off energy is given.", "The remaining notes are on the crystal's structure and ground state.", "In our tests on compounds of Rh, Ir, Pd, Pt or Au with oxygen or a halogen, so narrow a gap in r²SCAN was typically 45 to 65% narrower than HSE06's, which may itself be too wide."]}, "run_times": {"this_property": ["r²SCAN+SOC single point with band energies (18 atoms, 75 k-points, with a search for the band edges over many further k-points): 15 s on 16 vCPUs (Intel Xeon)."]}}